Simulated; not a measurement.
{"formula": "C13H12HgN8", "space_group": "P-1", "property": "band gap", "method": {"name": "HSE06, without phonons or spin–orbit coupling, but for the values that name the coupling", "program": "dft", "known_error": ""}, "notes": ["HSE06's band edges were sought on its k-mesh, at points where the ground state's bands lie at or near their edges, and where its own levels pointed to a narrower gap. So a place that symmetry doesn't fix is usually taken from those bands, and is only rough.", "The change that spin–orbit coupling makes to the gap is from HSE06 made self-consistent with it.", "Coordinates of k are in the reciprocal axes of the conventional cell.", "The remaining notes are on the crystal's structure and ground state.", "r²SCAN makes azides too stable beside N₂. So an azide can seem stable though the real one would release energy by giving off N₂."], "values": {"band_gap_eV": 2.79, "gap_type": "indirect", "valence_top_at": "near k = (−0.14, 0.44, 0.01)", "conduction_bottom_at": "zone-boundary point k = (0.5, 0.5, 0.5)", "least_direct_gap_eV": 2.83, "least_direct_gap_at": "near k = (−0.29, 0.36, 0.32)", "band_gap_with_spin_orbit_eV": 2.77, "least_direct_gap_with_spin_orbit_eV": 2.81}, "structure": {"cell": {"a": 6.55, "b": 10.319, "c": 11.632, "alpha": 70.42, "beta": 69.34, "gamma": 75.16}, "sites": [["Hg", "2i", 0.2124, 0.1111, 0.4834], ["C", "2i", 0.1816, 0.3984, 0.218], ["C", "2i", 0.196, 0.4765, 0.0935], ["C", "2i", 0.2026, 0.0755, 0.7664], ["C", "2i", 0.219, 0.4519, 0.303], ["C", "2i", 0.231, 0.1075, 0.8659], ["C", "2i", 0.2419, 0.2987, 0.6351], ["C", "2i", 0.2467, 0.3982, 0.5111], ["C", "2i", 0.2465, 0.6114, 0.0496], ["C", "2i", 0.2678, 0.2408, 0.847], ["C", "2i", 0.2736, 0.3378, 0.7304], ["C", "2i", 0.2584, 0.6965, 0.9157], ["C", "2i", 0.2661, 0.5884, 0.2605], ["C", "2i", 0.28, 0.6656, 0.1357], ["N", "2i", 0.1655, 0.0053, 0.3652], ["N", "2i", 0.2242, 0.048, 0.2509], ["N", "2i", 0.2084, 0.3637, 0.4255], ["N", "2i", 0.208, 0.1692, 0.6544], ["N", "2i", 0.2764, 0.0836, 0.1408], ["N", "2i", 0.2787, 0.6887, 0.5613], ["N", "2i", 0.326, 0.778, 0.5822], ["N", "2i", 0.3754, 0.8686, 0.6039], ["H", "2i", 0.0973, 0.7592, 0.9104], ["H", "2i", 0.1403, 0.2943, 0.2513], ["H", "2i", 0.1691, 0.4319, 0.0288], ["H", "2i", 0.1795, 0.9726, 0.7737], ["H", "2i", 0.227, 0.0295, 0.956], ["H", "2i", 0.2827, 0.5002, 0.4987], ["H", "2i", 0.2917, 0.2672, 0.9234], ["H", "2i", 0.2984, 0.4439, 0.7111], ["H", "2i", 0.2897, 0.6353, 0.3247], ["H", "2i", 0.305, 0.6309, 0.851], ["H", "2i", 0.3167, 0.7711, 0.104], ["H", "2i", 0.3781, 0.7679, 0.8801]], "relaxed_in": "r²SCAN+rVV10", "starting_structure": "a measured one from the Crystallography Open Database"}, "ground_state": {"method": "r²SCAN+rVV10", "program": "dft", "energy_above_hull_meV_per_atom": 318, "band_gap_eV": 1.99, "band_gap_with_spin_orbit_eV": 1.96, "magnetic_order": "none"}, "notes_on_the_results": {"notes": ["The remaining notes are on the crystal's structure and ground state.", "Its volume ends 5% smaller than in the measured structure from which it began. The calculation leaves out thermal and zero-point expansion."]}, "run_times": {"this_property": ["HSE06 single point with band energies, 2 runs (68 atoms): 32 s (8 k-points, bands at 2 k-points) and 44 s (18 k-points, bands at 8 k-points) on 32 vCPUs.", "HSE06+SOC single point with band energies (68 atoms, 8 k-points, bands at 2 k-points): 3.0 min on 32 vCPUs (Intel Xeon).", "Together these used 2.3 vCPU-hours."]}}